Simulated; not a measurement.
{"formula": "Ag(C8H6ON4S)(PF6)", "space_group": "Cm", "property": "Raman spectrum", "method": {"name": "harmonic modes at Γ, from force constants by displacements in r²SCAN+rVV10, and Born charges and Raman tensors by perturbation theory in r²SCAN, with Placzek's formula for a powder's areas at 532 nm and 300 K, off resonance", "program": "The DFT code, with our own scripts for the modes, their symmetries and their areas", "known_error": "In our tests on 40 insulators, half of 110 measured Raman lines were met within 1.4%, and nine in ten within 7%; the line of largest area was the one that is measured strongest in 8 of 10 crystals (whose spectra we took from memory), and no efficiency was set against a measured one."}, "notes": ["Strongest means of largest area. Widths aren't calculated, and a narrow line may stand taller.", "A mode whose frequency is imaginary or zero has no Raman strength.", "Only a few kinds of bond are examined in naming a mode's motion, so it may also stretch others.", "Polar modes are given at their transverse frequencies, with only the Raman area that is scattered within about 15 cm⁻¹ of those. Their longitudinal and oblique waves scatter at other frequencies, and are left out of the lines, the total and the shares.", "A negative frequency is an imaginary one.", "Stability away from Γ wasn't calculated.", "The remaining notes are on the crystal's structure and ground state.", "r²SCAN+rVV10 puts Cu's and Ag's filled d levels too high, so such a compound's gap is typically 0.6 to 1.1 eV too narrow, and can close."], "caution": "Some of these results are doubtful; see the notes after them.", "structure": {"cell": {"a": 10.909, "b": 10.077, "c": 5.78, "beta": 112.08}, "sites": [["Ag", "2a", 0.0039, 0, 0.0064], ["C", "4b", 0.1437, 0.289, 0.1065], ["C", "4b", 0.1743, 0.177, 0.7881], ["C", "4b", 0.251, 0.368, 0.1247], ["C", "4b", 0.2838, 0.2548, 0.8152], ["P", "2a", 0.4256, 0, 0.4428], ["O", "2a", 0.9599, 0, 0.418], ["N", "4b", 0.1065, 0.1915, 0.9366], ["N", "4b", 0.3223, 0.3498, 0.9866], ["H", "4b", 0.0879, 0.3028, 0.2255], ["H", "4b", 0.1406, 0.1018, 0.645], ["H", "4b", 0.3422, 0.2385, 0.7019], ["S", "2a", 0.814, 0, 0.3579], ["F", "2a", 0.2691, 0, 0.3987], ["F", "2a", 0.3885, 0, 0.1462], ["F", "2a", 0.4623, 0, 0.7394], ["F", "2a", 0.5818, 0, 0.4892], ["F", "4b", 0.4262, 0.161, 0.4415]], "relaxed_in": "r²SCAN+rVV10", "starting_structure": "a measured one from the Crystallography Open Database"}, "values": {"lines_allowed_by_symmetry": 81, "strongest_line_cm-1": 1079, "strongest_line_percent_of_area": 11, "strongest_line_efficiency_1e-9_per_cm_per_sr": 310, "total_efficiency_1e-9_per_cm_per_sr": 3000, "lines": [{"frequency_cm-1": -9, "symmetry": "A″", "area_percent_of_strongest": null, "kinetic_energy_and_motion": "F 52%, C 18%"}, {"frequency_cm-1": 40, "symmetry": "A′", "area_percent_of_strongest": null, "kinetic_energy_and_motion": "F 94%; turns PF₆ groups"}, {"frequency_cm-1": 52, "symmetry": "A″", "area_percent_of_strongest": 2, "kinetic_energy_and_motion": "F 60%"}, {"frequency_cm-1": 61, "symmetry": "A′", "area_percent_of_strongest": 9, "kinetic_energy_and_motion": "Ag 47%, F 39%"}, {"frequency_cm-1": 65, "symmetry": "A″", "area_percent_of_strongest": 6, "kinetic_energy_and_motion": "F 91%; turns PF₆ groups"}, {"frequency_cm-1": 70, "symmetry": "A′", "area_percent_of_strongest": 9, "kinetic_energy_and_motion": "F 46%, Ag 32%; shifts PF₆ groups"}, {"frequency_cm-1": 80, "symmetry": "A″", "area_percent_of_strongest": 47, "kinetic_energy_and_motion": "C 29%, Ag 22%, N 17%; turns C₈H₆ON₄S groups"}, {"frequency_cm-1": 85, "symmetry": "A′", "area_percent_of_strongest": 9, "kinetic_energy_and_motion": "C 23%, Ag 21%, F 18%"}, {"frequency_cm-1": 95, "symmetry": "A″", "area_percent_of_strongest": 11, "kinetic_energy_and_motion": "N 46%, C 32%; bends C₈H₆ON₄S groups"}, {"frequency_cm-1": 108, "symmetry": "A″", "area_percent_of_strongest": 14, "kinetic_energy_and_motion": "C 39%, N 24%, F 20%"}, {"frequency_cm-1": 115, "symmetry": "A′", "area_percent_of_strongest": 48, "kinetic_energy_and_motion": "C 39%, Ag 19%, N 18%"}, {"frequency_cm-1": 132, "symmetry": "A′", "area_percent_of_strongest": 11, "kinetic_energy_and_motion": "S 23%, O 22%, Ag 18%"}, {"frequency_cm-1": 151, "symmetry": "A′", "area_percent_of_strongest": 50, "kinetic_energy_and_motion": "N 44%, C 33%; bends C₈H₆ON₄S groups"}, {"frequency_cm-1": 159, "symmetry": "A″", "area_percent_of_strongest": 49, "kinetic_energy_and_motion": "C 64%; bends C₈H₆ON₄S groups"}, {"frequency_cm-1": 169, "symmetry": "A″", "area_percent_of_strongest": 9, "kinetic_energy_and_motion": "C 34%, Ag 27%, N 20%"}, {"frequency_cm-1": 169, "symmetry": "A′", "area_percent_of_strongest": 36, "kinetic_energy_and_motion": "C 51%, N 18%; bends C₈H₆ON₄S groups"}, {"frequency_cm-1": 224, "symmetry": "A′", "area_percent_of_strongest": 2, "kinetic_energy_and_motion": "C 34%, O 28%, N 23%; bends C₈H₆ON₄S groups"}, {"frequency_cm-1": 238, "symmetry": "A″", "area_percent_of_strongest": 1, "kinetic_energy_and_motion": "C 45%, N 26%, O 19%; bends C₈H₆ON₄S groups"}, {"frequency_cm-1": 257, "symmetry": "A′", "area_percent_of_strongest": 9, "kinetic_energy_and_motion": "C 60%, N 22%, H 16%; bends C₈H₆ON₄S groups"}, {"frequency_cm-1": 300, "symmetry": "A″", "area_percent_of_strongest": 3, "kinetic_energy_and_motion": "O 31%, C 27%, N 20%; bends C₈H₆ON₄S groups"}, {"frequency_cm-1": 303, "symmetry": "A′", "area_percent_of_strongest": "<1", "kinetic_energy_and_motion": "F 100%; bends PF₆ groups"}, {"frequency_cm-1": 303, "symmetry": "A″", "area_percent_of_strongest": "<1", "kinetic_energy_and_motion": "F 87%; bends PF₆ groups"}, {"frequency_cm-1": 313, "symmetry": "A′", "area_percent_of_strongest": "<1", "kinetic_energy_and_motion": "F 99%; bends PF₆ groups"}, {"frequency_cm-1": 354, "symmetry": "A′", "area_percent_of_strongest": 8, "kinetic_energy_and_motion": "C 31%, S 26%, O 22%; bends C₈H₆ON₄S groups"}, {"frequency_cm-1": 383, "symmetry": "A″", "area_percent_of_strongest": 4, "kinetic_energy_and_motion": "C 51%, H 22%, N 17%; bends C₈H₆ON₄S groups"}, {"frequency_cm-1": 417, "symmetry": "A′", "area_percent_of_strongest": 4, "kinetic_energy_and_motion": "N 51%, C 30%, H 15%; bends C₈H₆ON₄S groups"}, {"frequency_cm-1": 422, "symmetry": "A″", "area_percent_of_strongest": 13, "kinetic_energy_and_motion": "N 39%, S 30%, C 24%; bends C₈H₆ON₄S groups"}, {"frequency_cm-1": 456, "symmetry": "A″", "area_percent_of_strongest": 1, "kinetic_energy_and_motion": "F 99%; bends PF₆ groups"}, {"frequency_cm-1": 465, "symmetry": "A′", "area_percent_of_strongest": "<1", "kinetic_energy_and_motion": "F 100%; bends PF₆ groups"}, {"frequency_cm-1": 469, "symmetry": "A″", "area_percent_of_strongest": "<1", "kinetic_energy_and_motion": "F 100%; bends PF₆ groups"}, {"frequency_cm-1": 497, "symmetry": "A″", "area_percent_of_strongest": 4, "kinetic_energy_and_motion": "C 47%, S 22%, N 16%; bends C₈H₆ON₄S groups"}, {"frequency_cm-1": 518, "symmetry": "A′", "area_percent_of_strongest": 9, "kinetic_energy_and_motion": "S 34%, C 30%, O 16%; bends C₈H₆ON₄S groups"}, {"frequency_cm-1": 535, "symmetry": "A′", "area_percent_of_strongest": 3, "kinetic_energy_and_motion": "C 38%, S 20%, F 19%; bends C₈H₆ON₄S groups"}, {"frequency_cm-1": 543, "symmetry": "A′", "area_percent_of_strongest": 1, "kinetic_energy_and_motion": "F 73%"}, {"frequency_cm-1": 546, "symmetry": "A′", "area_percent_of_strongest": "<1", "kinetic_energy_and_motion": "F 87%; stretches P–F antisymmetrically"}, {"frequency_cm-1": 547, "symmetry": "A″", "area_percent_of_strongest": "<1", "kinetic_energy_and_motion": "F 82%, P 18%; bends PF₆ groups"}, {"frequency_cm-1": 549, "symmetry": "A′", "area_percent_of_strongest": "<1", "kinetic_energy_and_motion": "F 82%, P 18%; bends PF₆ groups"}, {"frequency_cm-1": 574, "symmetry": "A′", "area_percent_of_strongest": 2, "kinetic_energy_and_motion": "F 98%; stretches P–F antisymmetrically"}, {"frequency_cm-1": 631, "symmetry": "A″", "area_percent_of_strongest": 69, "kinetic_energy_and_motion": "N 65%, C 31%; bends C₈H₆ON₄S groups"}, {"frequency_cm-1": 647, "symmetry": "A′", "area_percent_of_strongest": 53, "kinetic_energy_and_motion": "N 62%, C 34%; bends C₈H₆ON₄S groups"}, {"frequency_cm-1": 727, "symmetry": "A′", "area_percent_of_strongest": 3, "kinetic_energy_and_motion": "F 99%; stretches P–F symmetrically"}, {"frequency_cm-1": 747, "symmetry": "A″", "area_percent_of_strongest": 5, "kinetic_energy_and_motion": "C 64%, N 20%; bends C₈H₆ON₄S groups"}, {"frequency_cm-1": 757, "symmetry": "A″", "area_percent_of_strongest": 2, "kinetic_energy_and_motion": "C 58%, N 24%, H 16%; bends C₈H₆ON₄S groups"}, {"frequency_cm-1": 763, "symmetry": "A′", "area_percent_of_strongest": 14, "kinetic_energy_and_motion": "C 71%, N 17%; bends C₈H₆ON₄S groups"}, {"frequency_cm-1": 771, "symmetry": "A′", "area_percent_of_strongest": 9, "kinetic_energy_and_motion": "C 54%, N 27%, H 15%; bends C₈H₆ON₄S groups"}, {"frequency_cm-1": 795, "symmetry": "A′", "area_percent_of_strongest": "<1", "kinetic_energy_and_motion": "P 59%, F 37%; stretches P–F antisymmetrically"}, {"frequency_cm-1": 805, "symmetry": "A″", "area_percent_of_strongest": "<1", "kinetic_energy_and_motion": "P 61%, F 38%; stretches P–F antisymmetrically"}, {"frequency_cm-1": 836, "symmetry": "A′", "area_percent_of_strongest": "<1", "kinetic_energy_and_motion": "P 58%, F 40%; stretches P–F antisymmetrically"}, {"frequency_cm-1": 861, "symmetry": "A″", "area_percent_of_strongest": 16, "kinetic_energy_and_motion": "H 70%, C 27%; bends C₈H₆ON₄S groups"}, {"frequency_cm-1": 894, "symmetry": "A′", "area_percent_of_strongest": 3, "kinetic_energy_and_motion": "H 71%, C 25%; bends C₈H₆ON₄S groups"}, {"frequency_cm-1": 961, "symmetry": "A″", "area_percent_of_strongest": "<1", "kinetic_energy_and_motion": "H 73%, C 27%; bends C₈H₆ON₄S groups"}, {"frequency_cm-1": 967, "symmetry": "A′", "area_percent_of_strongest": 4, "kinetic_energy_and_motion": "H 76%, C 24%; bends C₈H₆ON₄S groups"}, {"frequency_cm-1": 1006, "symmetry": "A″", "area_percent_of_strongest": "<1", "kinetic_energy_and_motion": "H 68%, C 32%; bends C₈H₆ON₄S groups"}, {"frequency_cm-1": 1018, "symmetry": "A′", "area_percent_of_strongest": 11, "kinetic_energy_and_motion": "H 63%, C 31%; bends C₈H₆ON₄S groups"}, {"frequency_cm-1": 1037, "symmetry": "A″", "area_percent_of_strongest": 10, "kinetic_energy_and_motion": "C 47%, N 42%"}, {"frequency_cm-1": 1042, "symmetry": "A′", "area_percent_of_strongest": 13, "kinetic_energy_and_motion": "N 45%, C 35%, H 15%; bends C₈H₆ON₄S groups"}, {"frequency_cm-1": 1061, "symmetry": "A′", "area_percent_of_strongest": 17, "kinetic_energy_and_motion": "O 49%, S 23%, C 19%; stretches S–O"}, {"frequency_cm-1": 1065, "symmetry": "A″", "area_percent_of_strongest": 16, "kinetic_energy_and_motion": "C 57%, N 29%"}, {"frequency_cm-1": 1079, "symmetry": "A′", "area_percent_of_strongest": 100, "kinetic_energy_and_motion": "C 47%, H 20%, N 17%"}, {"frequency_cm-1": 1124, "symmetry": "A″", "area_percent_of_strongest": "<1", "kinetic_energy_and_motion": "C 55%, H 36%"}, {"frequency_cm-1": 1146, "symmetry": "A′", "area_percent_of_strongest": 19, "kinetic_energy_and_motion": "C 58%, H 30%"}, {"frequency_cm-1": 1175, "symmetry": "A″", "area_percent_of_strongest": 9, "kinetic_energy_and_motion": "H 54%, C 39%; bends C₈H₆ON₄S groups"}, {"frequency_cm-1": 1191, "symmetry": "A′", "area_percent_of_strongest": 33, "kinetic_energy_and_motion": "H 53%, C 37%; bends C₈H₆ON₄S groups"}, {"frequency_cm-1": 1264, "symmetry": "A″", "area_percent_of_strongest": 2, "kinetic_energy_and_motion": "C 58%, N 41%; stretches C–N antisymmetrically"}, {"frequency_cm-1": 1269, "symmetry": "A′", "area_percent_of_strongest": 15, "kinetic_energy_and_motion": "C 58%, N 40%; stretches C–N antisymmetrically"}, {"frequency_cm-1": 1316, "symmetry": "A″", "area_percent_of_strongest": 6, "kinetic_energy_and_motion": "H 69%, C 20%; bends C₈H₆ON₄S groups"}, {"frequency_cm-1": 1323, "symmetry": "A′", "area_percent_of_strongest": 11, "kinetic_energy_and_motion": "H 69%, C 19%; bends C₈H₆ON₄S groups"}, {"frequency_cm-1": 1413, "symmetry": "A″", "area_percent_of_strongest": "<1", "kinetic_energy_and_motion": "H 48%, C 39%"}, {"frequency_cm-1": 1424, "symmetry": "A′", "area_percent_of_strongest": 1, "kinetic_energy_and_motion": "H 48%, C 39%"}, {"frequency_cm-1": 1474, "symmetry": "A″", "area_percent_of_strongest": "<1", "kinetic_energy_and_motion": "H 44%, C 41%"}, {"frequency_cm-1": 1484, "symmetry": "A′", "area_percent_of_strongest": 1, "kinetic_energy_and_motion": "H 44%, C 42%"}, {"frequency_cm-1": 1551, "symmetry": "A″", "area_percent_of_strongest": "<1", "kinetic_energy_and_motion": "C 51%, N 42%; stretches C–N antisymmetrically"}, {"frequency_cm-1": 1557, "symmetry": "A′", "area_percent_of_strongest": 4, "kinetic_energy_and_motion": "C 52%, N 41%; stretches C–N antisymmetrically"}, {"frequency_cm-1": 1597, "symmetry": "A″", "area_percent_of_strongest": 66, "kinetic_energy_and_motion": "C 78%"}, {"frequency_cm-1": 1604, "symmetry": "A′", "area_percent_of_strongest": 30, "kinetic_energy_and_motion": "C 78%"}, {"frequency_cm-1": 3169, "symmetry": "A″", "area_percent_of_strongest": "<1", "kinetic_energy_and_motion": "H 91%; stretches C–H"}, {"frequency_cm-1": 3169, "symmetry": "A′", "area_percent_of_strongest": 5, "kinetic_energy_and_motion": "H 91%; stretches C–H"}, {"frequency_cm-1": 3187, "symmetry": "A″", "area_percent_of_strongest": 1, "kinetic_energy_and_motion": "H 92%; stretches C–H"}, {"frequency_cm-1": 3187, "symmetry": "A′", "area_percent_of_strongest": 9, "kinetic_energy_and_motion": "H 92%; stretches C–H"}, {"frequency_cm-1": 3229, "symmetry": "A″", "area_percent_of_strongest": 4, "kinetic_energy_and_motion": "H 91%; stretches C–H"}, {"frequency_cm-1": 3244, "symmetry": "A′", "area_percent_of_strongest": 9, "kinetic_energy_and_motion": "H 92%; stretches C–H"}], "optical_modes_by_where_symmetry_allows_them": {"Raman and infrared": "44A′ + 37A″"}, "mean_electronic_permittivity": 3.09}, "ground_state": {"method": "r²SCAN+rVV10", "program": "dft", "energy_above_hull_meV_per_atom": 268, "magnetic_order": "none"}, "notes_on_the_results": {"notes": ["Its lines under 50 cm⁻¹ aren't counted among the strongest, in the shares or in the efficiencies. They lie close to the laser's own line, and their areas go nearly as the inverse square of an unsure frequency. As calculated, and in percent of the strongest line above 50 cm⁻¹, the area is 11 at 40 cm⁻¹.", "The line at 631 cm⁻¹ is 69% as strong as the strongest, so the calculation's error could make them change places.", "In the vibration at 1079 cm⁻¹, with the largest move of an atom taken as 0.1 Å, the first-order changes of length include +0.01 to +0.03 Å for C–N (1.32 to 1.34 Å long), 0.00 to +0.05 Å for C–C (1.39 Å long), +0.05 Å for S–O (1.50 Å long), −0.03 Å for C–S (1.83 Å long) and −0.03 to −0.01 Å for Ag–N (2.34 to 2.46 Å long, and changing most at 2.34).", "For the three strongest lines above 50 cm⁻¹, the sites with at least 15% of the kinetic energy are: C2 (18%), N1 (16%) and C4 (16%) in the A′ line at 1079 cm⁻¹; N1 (37%) and N2 (28%) in the A″ line at 631 cm⁻¹; C2 (24%), C4 (19%), C1 (18%) and C3 (17%) in the A″ line at 1597 cm⁻¹. An element's sites are numbered in the structure's order.", "With a least direct gap of only 1.50 eV in r²SCAN+rVV10, the Raman strengths are rough, and in our test a gap of 1.2 eV gave ZnO the wrong strongest line. They grow fast as a gap narrows, so any error in the gap shows in them, and a laser of 2.33 eV that is near the real gap, or above it, gives other strengths, by resonance.", "The lowest frequency is too near zero to tell whether the crystal would distort, since for such a vibration a real one under 36 cm⁻¹ can't be told from an imaginary one.", "The remaining notes are on the crystal's structure and ground state.", "Its volume ends 7% smaller than in the measured structure from which it began. The calculation leaves out thermal and zero-point expansion."]}, "run_times": {"this_property": ["r²SCAN+rVV10 finite-difference Γ-point phonons with their ground state (28 atoms, 81 k-points): 9.8 min on 16 vCPUs (AMD EPYC).", "r²SCAN DFPT permittivity and Born charges with their ground state (28 atoms, 81 k-points, further k-points of its own for the field's response): 48 s on 16 vCPUs (AMD EPYC).", "r²SCAN DFPT Raman tensors and χ⁽²⁾ with their ground state (28 atoms, 36 k-points, 150-point k-mesh for the density and further k-points of its own for the field's response): 6.2 min on 16 vCPUs (AMD EPYC).", "Together these used 4.5 vCPU-hours."]}}